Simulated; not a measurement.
{"series": "Ions by the loss of OMe2 from B(OMe2)X3, in the gas", "what_changes": "the ligand X", "about": "These values are gathered from the members' own records, and the series may have further members that aren't given here. A pair of members is compared in the methods that have both. The methods disagree on it if two put it in opposite orders, each by more than any stated margin, and it's otherwise too close to tell if one is within that margin. Signs are counted likewise. A percentage is null where the mean size is within the margin. Agreement between methods doesn't show that they're right.", "quantities": [{"quantity": "the threshold at 0 K of dissociative ionisation, in eV", "methods_and_checks": ["A threshold is the least energy that an electron has to bring for the parts at rest, with no barrier or resonance calculated, and a negative one means that the step gives out energy. Single points in PySCF, in a triple-zeta basis with diffuse functions (quadruple zeta for CCSD(T)), on ωB97X-D3(BJ) structures, with a shared spin–orbit shift and, unless the value is vertical, zero-point energy. A member may never have been made. Each ion has the lowest form that any start reached. Other isomers weren't searched for, and may lie lower. The check that follows covers only the members that are marked as within it. On 16 measured thresholds of dissociative ionisation (of halomethanes, three hydrides and three carbonyls), ωB97M-V is off by a mean of 0.25 eV (2.1%), which passes the limit of 3% that was set beforehand, as do its trends."], "members": [{"member": "e⁻ + BH3(OMe2) → BH3⁺ + Me2O + 2 e⁻ (X = H)", "ωB97M-V": 12.65, "PBE0-D3(BJ)": 12.56, "r²SCAN-D4": 12.53, "B2GP-PLYP-D3(BJ)": 12.58, "CCSD(T)": 12.78}, {"member": "e⁻ + BMe3(OMe2) → BMe3⁺ + Me2O + 2 e⁻ (X = Me)", "ωB97M-V": 9.97, "PBE0-D3(BJ)": 9.73, "r²SCAN-D4": 9.62, "B2GP-PLYP-D3(BJ)": 9.96, "CCSD(T)": 10.19}, {"member": "e⁻ + BF3(OMe2) → BF3⁺ + Me2O + 2 e⁻ (X = F)", "note": "ωB97M-V is 0.42 eV from CCSD(T) for this value, so the main value is unsure.", "ωB97M-V": 15.82, "PBE0-D3(BJ)": 15.6, "r²SCAN-D4": 15.41, "B2GP-PLYP-D3(BJ)": 16.03, "CCSD(T)": 16.24}, {"member": "e⁻ + BCl3(OMe2) → BCl3⁺ + Me2O + 2 e⁻ (X = Cl)", "ωB97M-V": 11.96, "PBE0-D3(BJ)": 11.71, "r²SCAN-D4": 11.6, "B2GP-PLYP-D3(BJ)": 11.92, "CCSD(T)": 12.12}, {"member": "e⁻ + BBr3(OMe2) → BBr3⁺ + Me2O + 2 e⁻ (X = Br)", "ωB97M-V": 10.98, "PBE0-D3(BJ)": 10.73, "r²SCAN-D4": 10.63, "B2GP-PLYP-D3(BJ)": 10.9, "CCSD(T)": 11.09}], "agreement": {"margin": 0.05, "all methods": {"on_each_member's_sign": {"agree": 5, "disagree": 0}, "on_each_pair's_order": {"agree": 10, "disagree": 0}}, "PBE0-D3(BJ) against ωB97M-V": {"on_each_member's_sign": {"agree": 5, "disagree": 0}, "on_each_pair's_order": {"agree": 10, "disagree": 0}, "mean_difference": -0.21, "mean_absolute_difference_as_percent_of_the_mean_size": 1.7, "mean_absolute_difference_in_changes_between_members_as_percent_of_their_mean_size": 2.6}, "r²SCAN-D4 against ωB97M-V": {"on_each_member's_sign": {"agree": 5, "disagree": 0}, "on_each_pair's_order": {"agree": 10, "disagree": 0}, "mean_difference": -0.318, "mean_absolute_difference_as_percent_of_the_mean_size": 2.6, "mean_absolute_difference_in_changes_between_members_as_percent_of_their_mean_size": 4.4}, "B2GP-PLYP-D3(BJ) against ωB97M-V": {"on_each_member's_sign": {"agree": 5, "disagree": 0}, "on_each_pair's_order": {"agree": 10, "disagree": 0}, "mean_difference": 0.002, "mean_absolute_difference_as_percent_of_the_mean_size": 0.7, "mean_absolute_difference_in_changes_between_members_as_percent_of_their_mean_size": 4.8}, "CCSD(T) against ωB97M-V": {"on_each_member's_sign": {"agree": 5, "disagree": 0}, "on_each_pair's_order": {"agree": 10, "disagree": 0}, "mean_difference": 0.208, "mean_absolute_difference_as_percent_of_the_mean_size": 1.7, "mean_absolute_difference_in_changes_between_members_as_percent_of_their_mean_size": 5.3}}}, {"quantity": "the threshold at 0 K of dissociative attachment, with the electron on what remains, in eV", "methods_and_checks": ["A threshold is the least energy that an electron has to bring for the parts at rest, with no barrier or resonance calculated, and a negative one means that the step gives out energy. Single points in PySCF, in a triple-zeta basis with diffuse functions (quadruple zeta for CCSD(T)), on ωB97X-D3(BJ) structures, with a shared spin–orbit shift and, unless the value is vertical, zero-point energy. A member may never have been made. Each ion has the lowest form that any start reached. Other isomers weren't searched for, and may lie lower. Thresholds of attachment aren't checked against measurements."], "members": [{"member": "e⁻ + BF3(OMe2) → BF3⁻ + Me2O (X = F)", "ωB97M-V": 1.18, "PBE0-D3(BJ)": 0.98, "r²SCAN-D4": 0.99, "B2GP-PLYP-D3(BJ)": 1.17, "CCSD(T)": 1.25}, {"member": "e⁻ + BCl3(OMe2) → BCl3⁻ + Me2O (X = Cl)", "ωB97M-V": 0.14, "PBE0-D3(BJ)": -0.11, "r²SCAN-D4": -0.2, "B2GP-PLYP-D3(BJ)": 0.05, "CCSD(T)": 0.08}, {"member": "e⁻ + BBr3(OMe2) → BBr3⁻ + Me2O (X = Br)", "ωB97M-V": -0.18, "PBE0-D3(BJ)": -0.43, "r²SCAN-D4": -0.55, "B2GP-PLYP-D3(BJ)": -0.28, "CCSD(T)": -0.28}], "agreement": {"margin": 0.05, "all methods": {"on_each_member's_sign": {"agree": 2, "disagree": 1}, "on_each_pair's_order": {"agree": 3, "disagree": 0}}, "PBE0-D3(BJ) against ωB97M-V": {"on_each_member's_sign": {"agree": 2, "disagree": 1}, "on_each_pair's_order": {"agree": 3, "disagree": 0}, "mean_difference": -0.233, "mean_absolute_difference_as_percent_of_the_mean_size": 46.7, "mean_absolute_difference_in_changes_between_members_as_percent_of_their_mean_size": 3.7}, "r²SCAN-D4 against ωB97M-V": {"on_each_member's_sign": {"agree": 2, "disagree": 1}, "on_each_pair's_order": {"agree": 3, "disagree": 0}, "mean_difference": -0.3, "mean_absolute_difference_as_percent_of_the_mean_size": 60.0, "mean_absolute_difference_in_changes_between_members_as_percent_of_their_mean_size": 13.2}, "B2GP-PLYP-D3(BJ) against ωB97M-V": {"on_each_member's_sign": {"agree": 2, "disagree": 0, "too_close_to_tell": 1}, "on_each_pair's_order": {"agree": 3, "disagree": 0}, "mean_difference": -0.0667, "mean_absolute_difference_as_percent_of_the_mean_size": 13.3, "mean_absolute_difference_in_changes_between_members_as_percent_of_their_mean_size": 6.6}, "CCSD(T) against ωB97M-V": {"on_each_member's_sign": {"agree": 3, "disagree": 0}, "on_each_pair's_order": {"agree": 3, "disagree": 0}, "mean_difference": -0.03, "mean_absolute_difference_as_percent_of_the_mean_size": 15.3, "mean_absolute_difference_in_changes_between_members_as_percent_of_their_mean_size": 12.5}}}]}